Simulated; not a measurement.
{"formula": "CsTi(SO4)2", "space_group": "P-1", "property": "band gap", "method": {"name": "HSE06, without phonons or spin–orbit coupling", "program": "dft", "known_error": "In our tests on seven magnetic oxides of Ti or V, HSE06's gap was 0.9 to 2.2 eV wider than the measured one."}, "notes": ["Excitations within a partly filled d shell can absorb light far below this gap.", "Coordinates of k are in the reciprocal axes of the conventional cell.", "The remaining notes are on the crystal's structure and ground state.", "r²SCAN+U can choose the wrong magnetic order, or give one to a crystal that really has none.", "A U can give moments to a compound with one d electron that really has none, as it does the metal SrVO₃, and VO₂, whose ions really pair.", "With a U, an order of the d orbitals can distort a crystal far more than it really does."], "caution": "The crystal's structure or ground state is in some doubt; see the notes after the results.", "structure": {"cell": {"a": 4.956, "b": 4.969, "c": 8.821, "alpha": 89.94, "beta": 89.53, "gamma": 60.67}, "sites": [["Cs", "1a", 0, 0, 0], ["Ti", "1b", 0, 0, 0.5], ["S", "2i", 0.3411, 0.3305, 0.3048], ["O", "2i", 0.0927, 0.2709, 0.365], ["O", "2i", 0.2945, 0.6268, 0.3669], ["O", "2i", 0.3304, 0.3393, 0.1404], ["O", "2i", 0.3541, 0.9235, 0.645]], "relaxed_in": "r²SCAN+U (U = 1.4 eV on Ti)", "starting_structure": "a calculated one, made by putting other elements into a structure from the Materials Project or the Crystallography Open Database and relaxing it with the learned potential PET-OMat"}, "values": {"band_gap_eV": 3.0, "gap_type": "direct", "valence_top_at": "zone-boundary point k = (0, 0.5, −0.5)", "conduction_bottom_at": "zone-boundary point k = (0, 0.5, −0.5)", "least_direct_gap_eV": 3.0, "sizes_of_the_largest_moments_within_atomic_spheres_μB": {"Ti": 0.73}}, "ground_state": {"method": "r²SCAN+U", "program": "dft", "energy_above_hull_meV_per_atom": 0, "band_gap_eV": 1.84, "magnetic_order": "ferromagnetic", "kind_of_order_is_decided_in_this_method": false}, "notes_on_the_results": {"notes": ["Both edges belong to the majority spin.", "The conduction bands are as low at the zone-boundary point k = (0, 0.5, 0), to within 0.01 eV.", "The remaining notes are on the crystal's structure and ground state.", "The crystal's relaxation began in space group P-3 with 12 atoms in the primitive cell, and didn't keep that symmetry.", "The magnetic order is undecided, since the lowest states are too close to rank with confidence."]}, "run_times": {"this_property": ["HSE06 single point with band energies (12 atoms, 40 k-points, bands at 4 k-points, spin-polarised): 72 s on 16 vCPUs (Intel Xeon)."]}}